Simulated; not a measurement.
{"formula": "Mg2CdZn2Te5", "space_group": "I-4m2", "property": "point defect", "of": {"defect": "Nd on Cd's site"}, "method": {"name": "r²SCAN+rVV10 supercell at one k-point, searched from several starting structures in PBEsol, corrected for its size, and set against HSE06's band edges, with the 4f electrons of Nd held in the core, as many as Nd³⁺ has", "program": "VASP 6.6.1, with our DFT code for the band edges and the permittivity, and pydefect 0.10.1 for the correction", "known_error": "This sort of defect wasn't checked systematically, but donors' levels deeper than 0.1 eV were 0.4 eV from measured ones on average, and anion vacancies' 0.6 eV; any level at which the 4f shell of Nd gains or loses an electron is missing, and so is any charge that needs one; formation energies were 0.5 eV off for Schottky and Frenkel pairs, nearly all in halides, and a like calculation of neutral oxygen vacancies was 0.8 eV off."}, "notes": ["Charges from +1 to −3 were calculated, in a supercell of 50 atoms whose images lie 9.9 Å apart. There, at one mean-value k-point, away from Γ, VASP relaxed 16 defect structures with PBEsol, and then, with r²SCAN+rVV10, the best at each charge that the defect held. A relaxation stops, often at its first step in the second functional, once it is predicted to gain under 4 meV more in the first or 8 meV in the second, and that gain is counted. One that runs out of steps may have up to 50 meV left. The size correction (after Kumagai and Oba) uses a static permittivity of 8.8 to 9.2 by axis.", "The 4f electrons of Nd are held in the core, so any band edge, level or trapping that they would bring is left out.", "The remaining notes are on the crystal's structure and ground state.", "The gap in r²SCAN+rVV10 is typically 20 to 30% too narrow, by our tests.", "With spin–orbit coupling a gap in r²SCAN+rVV10 is usually too narrow, so it needn't be nearer the real one than the gap without."], "values": {"host_band_gap_eV": 2.33, "stable_charges": [1, 0, -1], "transition_levels": [{"charges": "+1/0", "above_valence_band_eV": 2.03, "below_conduction_band_eV": 0.29}, {"charges": "0/-1", "above_valence_band_eV": 2.21, "below_conduction_band_eV": 0.12}], "formation_energy_with_fermi_level_at_valence_band_top_eV": {"+1": 0.37, "0": 2.4, "-1": 4.61, "-2": 7.37, "-3": 9.94}, "formation_energy_with_fermi_level_in_mid_gap_eV": 1.53, "growth_for_these_energies": {"favours_the_defect": "most", "chemical_potentials_from_elements_at_0_K_eV": {"Nd": -2.81, "Cd": 0.0}, "in_equilibrium_with": ["the phases into which the crystal would decompose, in its place", "elemental Cd", "solid MgTe from the Materials Project", "solid ZnTe from the Materials Project", "solid Nd₂Te₃ from the Materials Project"]}, "unpaired_electrons_outside_4f_shells": {"+1": 0, "0": 1, "-1": 0}, "capture_of_a_carrier": {"charge_before": 0, "captures": "hole", "zero_phonon_line_eV": 2.03, "relaxation_energy_eV": 0.47, "mean_phonon_energy_meV": null, "huang_rhys_factor": null, "classical_barrier_to_nonradiative_capture_eV": null, "emission_peak_if_radiative_eV": 1.57, "emission_width_at_300_K_eV": 0.37}}, "structure": {"cell": {"a": 4.446, "c": 31.845}, "sites": [["Mg", "4e", 0, 0, 0.1979], ["Cd", "2a", 0, 0, 0], ["Zn", "4e", 0, 0, 0.4005], ["Te", "2c", 0, 0.5, 0.25], ["Te", "4f", 0, 0.5, 0.0538], ["Te", "4f", 0, 0.5, 0.6456]], "relaxed_in": "r²SCAN+rVV10", "starting_structure": "a calculated one, made by putting other elements into a structure from the Materials Project or the Crystallography Open Database and relaxing it with the learned potential PET-OMat"}, "ground_state": {"method": "r²SCAN+rVV10", "program": "our DFT code", "energy_above_hull_meV_per_atom": 15, "magnetic_order": "none"}, "notes_on_the_results": {"notes": ["Aligned by the mean electrostatic potential, HSE06's valence-band top lies 0.26 eV below r²SCAN+rVV10's, and its conduction-band bottom 0.17 eV above r²SCAN+rVV10's, whose gap is 1.90 eV with the supercell's settings. These values leave out spin–orbit coupling, which narrows the ground state's gap by 0.26 eV. Unless it is said below, a deep level stays put while those edges move, so its depth changes by that edge's shift.", "At a charge of +1, it has 4 Te at 3.00 Å, where Cd had 4 Te at 2.81 Å. At a charge of 0, with one unpaired electron and 47% of the atoms' spin on one Nd, it has 2 Zn at 2.93 to 3.23 Å, 6 Te at 3.07 to 3.34 Å and 1 Cd at 3.29 Å, where Cd had 4 Te at 2.81 Å, and lies 2.3 Å off the site. At a charge of −1, it has 1 Zn at 2.95 Å, 4 Te at 3.01 to 3.22 Å and 1 Cd at 3.72 Å, where Cd had 4 Te at 2.81 Å, and lies 0.3 Å off the site, and one Zn atom has moved 1.7 Å towards the defect's site.", "At a charge of −3 it or the atoms near it can rearrange, but the best such structure that was found misses being stable by 0.68 eV where it comes nearest: it has 2 Cd at 3.04 to 3.42 Å, 4 Te at 3.06 to 3.15 Å and 1 Zn at 3.09 Å, where Cd had 4 Te at 2.81 Å, and lies 0.3 Å off the site, and one Cd atom has moved 1.7 Å towards the defect's site.", "These energies put the crystal 15 meV per atom above its competing phases of other formulas, which is within the functional's error, so it is taken as level with them, which narrows the chemical potentials' range or fixes them.", "At a charge of 0 the defect can capture a hole from the valence-band top, which frees 2.03 eV. The atoms then rearrange, by 30.9 amu^½ Å in mass-weighted distance, and give 0.47 eV to phonons, so the emission peaks at 1.57 eV. An atom moves by 1.5 Å or more, so that distance is too long if a like site lies nearer. By the forces that set off that motion, the phonons' mean energy is 13 meV, and so the Huang–Rhys factor is 35. That makes the band 0.19 eV wide at half its height in the cold, and 0.37 eV at 300 K. The two states' parabolas cross 1.3 eV up, which is the classical barrier to capture without light. Any error in HSE06's gap passes into these energies. One pair of parabolas doesn't describe so long a move, so the phonons' energy, the Huang–Rhys factor and the barrier can't be trusted. This isn't the light of a transition within Nd's own d or f shells, which wasn't calculated. In our tests in GaN, this method's emission peaks were 0.15 to 0.9 eV too low.", "At a charge of −2, where it isn't stable, the last carriers may be the band's own, which only so small a cell holds near the defect. The level (0/−1) lies inside r²SCAN's own conduction band, and would leave the gap if it moved with that edge to HSE06's. The charge 0 is stable by only 0.09 eV, which is within this method's error, so it may not be stable at all. At a charge of 0 it has moved so far that it is really an interstitial beside a vacancy. Only the nearest neighbours are listed, so longer bonds may be left out."]}, "run_times": {"this_property": ["Our DFT code, r²SCAN single point, 2 runs (10 atoms): 8 s (25 k-points) and 16 s (144 k-points) on 4 vCPUs (AMD EPYC).", "Our DFT code, r²SCAN single point with band energies, 5 runs (10 atoms): from 8 s (25 k-points, bands at 6 k-points) to 22 s (25 k-points, bands at 49 k-points) on 4 vCPUs (AMD EPYC), summing to 61 s.", "Our DFT code, HSE06 single point with band energies (10 atoms, 25 k-points, bands at 1 k-point): 42 s on 16 vCPUs (AMD EPYC).", "Our DFT code, r²SCAN DFPT Γ-point phonons, permittivity and Born charges with their ground state (10 atoms, 49 k-points, 200-point k-mesh for the density and further k-points of its own for the field's response): 72 s on 16 vCPUs (AMD EPYC).", "pydefect, finite-size charge corrections, 25 runs: 2 to 4 s each on 4 vCPUs (AMD EPYC), summing to 55 s.", "Its runs, timed or not, include those on the perfect crystal, and any on an element, but not those behind its hull of competing phases."]}}